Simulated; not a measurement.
{"fragment": "MoF2", "formula": "MoF2", "covered_by": "N*, 9 in the cell, or 8.0 a nm²", "face": "Mo(110)", "about": "Part of a network of reactions for the thermal atomic layer deposition of Mo on itself. The slab was cut from the crystal at rev-vdW-DF2's lattice (a = 3.149 Å), and is 6.7 Å thick, with its lowest 50% of atoms held. In rev-vdW-DF2's tests of this slab with Cl, CO and an adatom, a finer k-mesh than the energies' moved an energy of adsorption by up to 0.03 eV (1.5%), a wider cell (where the site was the same) by 0.02 eV (0.8%), and more held layers by 0.02 eV (0.9%), where the percentages are of those energies' mean size. ", "method": "Plane-wave PAW DFT in our DFT code. rev-vdW-DF2 made the structures and vibrations, from starts that learned potentials proposed, and r²SCAN+rVV10, optB88-vdW and RPBE are single points on those structures. optB88-vdW is close kin to rev-vdW-DF2, so their agreement shows little. RPBE has no dispersion, so it binds large fragments too weakly, to the slab and to each other. A star marks what is adsorbed. Energies are electronic, with no zero-point energy unless they say so. PET-MAD ran with D3 dispersion. The slab is Mo64, with its lowest 32 atoms held, in a cell of 1.12 nm² by 25 Å, with a dipole correction. Its k-mesh is 2×2 shifted for structures and 3×3 for energies, which are extrapolated from a Gaussian smearing of 0.2 eV. Each energy had a search for lower electronic states. rev-vdW-DF2's also tested for a magnet, and the other methods have spin only where it found one. In a bond or a structure the slab's atoms are marked (s) and the layer's (l), and z is from the slab's highest atom under the layer alone. Atoms count as bonded within 1.22 times the sum of their covalent radii plus 0.1 Å, and hollows of different stacking aren't told apart. Wavenumbers are with the slab held still, so by the reduced mass the stretch of a bond to one of its atoms is too low, by up to about half where that atom is much the lighter. The layer is held still too, so the stretch of a heavy atom's bond to one of its light atoms can be several times too low. The layer's copies are spectators, and whatever the equation names is added to them. Every structure has that same count, which stay whole on the slab but are arranged anew, and its energy is taken against the layer alone, as its own search arranged it, which needn't be the lowest way. What is added can squeeze the spectators into the rest of a small cell, which can cost more than on a wide face at this coverage. Only a metal atom that is added, bare or in a complex, may bond to spectators, and not if one of its ligands is their like. Any other bond to one counts as another species, and so as another step. Whether such a layer would form, or last at a process's temperature, isn't tested here.", "the_layer_alone_in_rev-vdW-DF2": {"copies_by_their_bonds": {"N to 3 Mo": 6, "N to 4 Mo": 3}}, "known_errors": ["Against 9 binding energies of H, O and small molecules on Ru, Rh and Ir, derived from measurements, the mean absolute error was 0.33 eV (29% of the mean size) in rev-vdW-DF2, 0.49 (43%) in r²SCAN+rVV10, 0.33 (29%) in optB88-vdW and 0.29 (25%) in RPBE. In rev-vdW-DF2, all of them were too strong. RPBE's error is mostly that of NH₃ and two alkanes, which it binds too weakly or not at all. In rev-vdW-DF2, 7 differences between them of over 0.2 eV (0.61 on average) were 25% off, and 100% had the right sign. So rev-vdW-DF2 missed our pass mark (0.2 eV and 25%, with differences under 50% off and 85% right in sign). Trends between faces are barely tested. No measured case had a halogen, a precursor or a large ligand, or was on Mo or a compound.", "In all 26 whole reactions that were checked against tabulated enthalpies (of metal halides, carbonyls and RuO₄), all four methods put the way from the gaseous precursor to the film too far uphill, by a mean 1.6 to 1.9 eV a molecule (47% to 57% of the mean size). Their spread doesn't show this error, and how it's shared among the steps is unknown.", "That check is of clean faces. Among spectators only two values were checked, water's binding among O on Ru and CO's barrier to burning among O on Rh (with 0.44 of a layer, against the measured 0.5), and the mean absolute error was 0.18 eV (20% of the mean size) in rev-vdW-DF2, 0.33 (37%) in r²SCAN+rVV10, 0.18 (21%) in optB88-vdW and 0.27 (30%) in RPBE. These are too few for a pass.", "A lower arrangement may exist. A fragment that is no step's reactant has seldom had such a start.", "Of 161 random states and tops on covered faces, a search twice as long from another seed found one lower by over 0.1 eV for 29 (18%), by 1.12 eV at most, and only a higher one for 25. It found one for 1 of the 2 that had none.", "In 14 random cases with no spin in the narrower cells, VASP's r²SCAN+rVV10 gave the saddles' heights over their two ends within 0.008 eV of this program's on average (1.0% of their mean size), and 0.04 eV at worst."], "search": "The learned potential PET-MAD relaxed 56 starts, and then 32 changes to the lowest. Some were set aside, as it broke up (1 start). Another learned potential relaxed the lowest again. DFT relaxed 5 of the proposed structures. The given state is from one that was taken from the path of a step.", "reaction": "Mo(solid) + 2 HF(g) → MoF2* + H2(g)", "its_energy_eV": {"covered": {"rev-vdW-DF2": -1.91, "r²SCAN+rVV10": -1.95, "optB88-vdW": -2.18, "RPBE": -1.42, "range": "0.76 eV, 41% of their mean size (0.27 eV without RPBE)", "signs": "agree"}, "clean": {"rev-vdW-DF2": -1.92, "r²SCAN+rVV10": -2.14, "optB88-vdW": -2.18, "RPBE": -1.42}}, "rise_from_the_clean_face_eV": {"rev-vdW-DF2": 0.01, "r²SCAN+rVV10": 0.18, "optB88-vdW": 0.0, "RPBE": 0.0, "range": "0.18 eV, of values near zero (0.18 eV without RPBE)", "signs": "too near zero to tell"}, "in_rev-vdW-DF2": {"bonded": "Mo to 4 Mo; F to 1 Mo; Mo to a spectator's N (×2)", "bonded_on_the_clean_face": "Mo to 4 Mo; F to 1 Mo (×2)", "bonds_to_the_slab_Å": {"Mo1–Mo(s)": [2.71, 2.75, 2.76, 2.84], "F2–Mo(s)": [2.02]}, "own_bonds_Å": {"Mo1–F2": 2.21, "Mo1–F3": 1.89}, "bader_charge_e": 0.35, "bader_charges_e": {"Mo1": 1.61, "F2": -0.65, "F3": -0.6}, "work_function_eV": {"the_layer_alone": 5.47, "with_it": 5.71}, "wavenumbers_cm-1": "52 104 138 180 254 258 267 475 627", "to_the_nearest_spectators_Å": ["Mo1–N(l) 1.94", "Mo1–N(l) 1.94", "F2–N(l) 2.82"], "structure_Å": "Mo1 0.00 0.00 2.00; F2 1.33 -1.53 2.89; F3 0.07 0.63 3.78; Mo(s) 1.86 -1.67 0.95; Mo(s) 1.39 0.77 -0.26; Mo(s) -0.35 -1.61 -0.31; Mo(s) -1.49 1.00 -0.09; N(l) -1.58 -0.76 1.16; N(l) 0.10 1.73 1.11; N(l) 1.98 -3.62 1.11"}, "doubts": ["Some of these results are doubtful; see the notes after them."], "notes_on_the_results": {"doubts": ["MoF2*, with the layer, moves an atom of the slab by about 1.27 Å, so it doesn't simply lie on the face as that was cut."]}, "run_times": ["a search for a fragment's layers with the learned potential PET-MAD (86 atoms): 2,232 s on 16 vCPUs (AMD EPYC).", "anneals by molecular dynamics, and relaxations with a learned potential, and not DFT (73 atoms): 90 s on one shared H100.", "relaxations with a learned potential, and not DFT, 2 runs (73 to 76 atoms): 1 to 2 s each on one shared H100.", "rev-vdW-DF2 relaxation of a slab in our DFT code, 10 runs (73 to 76 atoms): 52 to 270 s each on 16 vCPUs (AMD EPYC, Intel Xeon).", "rev-vdW-DF2 single point on a slab in our DFT code, with a search for lower electronic states, 4 runs (73 to 76 atoms): 71 to 388 s each on 16 vCPUs (AMD EPYC, Intel Xeon).", "a search for a fragment's poses with the learned potential PET-MAD (67 atoms): 107 s on 16 vCPUs (AMD EPYC).", "a search for a fragment's poses among spectators with the learned potential PET-MAD (76 atoms): 439 s on 16 vCPUs (Intel Xeon).", "r²SCAN+rVV10 single point on a slab in our DFT code, with a search for lower electronic states, 2 runs (73 to 76 atoms): 399 to 482 s each on 16 vCPUs (Intel Xeon).", "optB88-vdW single point on a slab in our DFT code, with a search for lower electronic states, 2 runs (73 to 76 atoms): 62 to 66 s each on 16 vCPUs (AMD EPYC, Intel Xeon).", "RPBE single point on a slab in our DFT code, with a search for lower electronic states, 2 runs (73 to 76 atoms): 38 to 88 s each on 16 vCPUs (AMD EPYC, Intel Xeon).", "rev-vdW-DF2 force constants of an adsorbate by finite differences in our DFT code (76 atoms): 252 s on 16 vCPUs (AMD EPYC)."]}